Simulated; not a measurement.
{"formula": "KScI4", "space_group": "C2/c", "property": "Bader charges", "method": {"name": "r²SCAN+rVV10, with Bader's analysis of the density", "program": "our DFT code", "known_error": "In our tests on over 100 crystals, our DFT code's and VASP's mean charges of an element differed by 0.01 e in the median, and by about 0.3 e at most, in perchlorates, where our DFT code's match a calculation with all the electrons."}, "notes": ["A Bader charge is not an oxidation state: in a salt it's usually smaller, and in an alloy it also counts how the atoms share the space.", "Our own script averages the atoms' charges, and gives any maximum of the density on a bond between two like atoms of a non-metal or metalloid to those atoms.", "The values leave out spin–orbit coupling.", "The remaining notes are on the crystal's structure and ground state.", "The gap of a halide in r²SCAN+rVV10 is typically 25 to 35% too narrow, by our tests.", "With spin–orbit coupling a gap in r²SCAN+rVV10 is usually too narrow, so it needn't be nearer the real one than the gap without."], "values": {"mean_charges_e": {"K": 0.85, "Sc": 1.81, "I": -0.67}, "mean_basin_volumes_Å3": {"K": 22.6, "Sc": 11.4, "I": 51.0}}, "structure": {"cell": {"a": 10.692, "b": 16.177, "c": 7.373, "beta": 111.84}, "sites": [["K", "4e", 0, 0.2502, 0.25], ["Sc", "4e", 0, 0.9301, 0.25], ["I", "8f", 0.1627, 0.061, 0.1672], ["I", "8f", 0.1812, 0.1902, 0.7189]], "relaxed_in": "r²SCAN+rVV10", "starting_structure": "a calculated one from the Alexandria database"}, "ground_state": {"method": "r²SCAN+rVV10", "program": "our DFT code", "energy_above_hull_meV_per_atom": 61, "magnetic_order": "none"}, "notes_on_the_results": {"notes": ["The basins leave out 20% of the cell, where the density is under 0.001 electrons per bohr³."]}, "run_times": {"this_property": ["Our DFT code, r²SCAN+rVV10 single point with Bader charges (12 atoms, 75 k-points): 18 s on 16 vCPUs (Intel Xeon)."]}}